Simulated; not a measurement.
{"series": "Splitting the dimer of GaMe2Z, in the gas", "what_changes": "the ligand Z", "about": "These values are gathered from the members' own records, and the series may have further members that aren't given here. A pair of members is compared in the methods that have both. The methods disagree on it if two put it in opposite orders, each by more than any stated margin, and it's otherwise too close to tell if one is within that margin. Signs are counted likewise. A percentage is null where the mean size is within the margin. Agreement between methods doesn't show that they're right.", "quantities": [{"quantity": "the reaction's enthalpy at 298 K, in kJ/mol", "methods_and_checks": ["Single points, in Gaussian bases, on PBE0-D3(BJ) structures, with shared vibrational and spin–orbit terms. CCSD(T) is in a triple-zeta basis, with MP2's correction to quadruple zeta. A member may never have been made. The check that follows covers only the members that are marked as within it. On 20 measured enthalpies of splitting dimers (halides of Li, Na, K, Al, Ga, In, Sn and Fe, and Al2Me6), ωB97M-V is off by a mean of 5 kJ/mol (3.1%), and passes the marks that were set beforehand."], "members": [{"member": "GaHMe2 (Z = H)", "note": "The dimer is bridged by 2 H.", "ωB97M-V": 91.5, "PBE0-D3(BJ)": 104.3, "r²SCAN-D4": 107.9, "ωB97M(2)": 98.6, "CCSD(T)": 102.7}, {"member": "GaMe3 (Z = Me)", "note": "It's within the check. The dimer is bridged by 2 Me.", "ωB97M-V": 23.0, "PBE0-D3(BJ)": 27.3, "r²SCAN-D4": 33.3, "ωB97M(2)": 24.3, "CCSD(T)": 28.2}, {"member": "GaMe2Et (Z = Et)", "note": "It's within the check. The dimer is bridged by 2 Me.", "ωB97M-V": 25.7, "PBE0-D3(BJ)": 29.2, "r²SCAN-D4": 33.9, "ωB97M(2)": 26.2, "CCSD(T)": 30.3}, {"member": "GaMe2(vinyl) (Z = vinyl, vinyl)", "note": "The dimer is bridged by 2 vinyl.", "ωB97M-V": 61.6, "PBE0-D3(BJ)": 69.2, "r²SCAN-D4": 79.2, "ωB97M(2)": 65.6, "CCSD(T)": 68.8}, {"member": "GaMe2F (Z = F)", "note": "It's within the check. The dimer is bridged by 2 F.", "ωB97M-V": 161.0, "PBE0-D3(BJ)": 152.1, "r²SCAN-D4": 164.3, "ωB97M(2)": 159.9, "CCSD(T)": 163.9}, {"member": "GaMe2Cl (Z = Cl)", "note": "It's within the check. The dimer is bridged by 2 Cl.", "ωB97M-V": 107.7, "PBE0-D3(BJ)": 107.7, "r²SCAN-D4": 110.8, "ωB97M(2)": 108.5, "CCSD(T)": 108.4}, {"member": "GaMe2Br (Z = Br)", "note": "It's within the check. The dimer is bridged by 2 Br.", "ωB97M-V": 100.0, "PBE0-D3(BJ)": 102.3, "r²SCAN-D4": 102.7, "ωB97M(2)": 101.0, "CCSD(T)": 103.5}, {"member": "GaMe2I (Z = I)", "note": "It's within the check. The dimer is bridged by 2 I.", "ωB97M-V": 92.1, "PBE0-D3(BJ)": 97.6, "r²SCAN-D4": 93.6, "ωB97M(2)": 93.1, "CCSD(T)": 95.8}, {"member": "GaMe2(NH2) (Z = NH2, amido)", "note": "The dimer is bridged by 2 NH2.", "ωB97M-V": 182.7, "PBE0-D3(BJ)": 186.0, "r²SCAN-D4": 187.7, "ωB97M(2)": 187.3, "CCSD(T)": 190.7}, {"member": "GaMe2(NMe2) (Z = NMe2, dimethylamido)", "note": "The dimer is bridged by 2 NMe2.", "ωB97M-V": 188.3, "PBE0-D3(BJ)": 180.8, "r²SCAN-D4": 182.8, "ωB97M(2)": 191.3, "CCSD(T)": 196.1}, {"member": "GaMe2(NEtMe) (Z = NEtMe, ethylmethylamido)", "note": "The dimer is bridged by 2 NEtMe.", "ωB97M-V": 190.8, "PBE0-D3(BJ)": 182.1, "r²SCAN-D4": 183.8, "ωB97M(2)": 192.1, "CCSD(T)": 196.6}, {"member": "GaMe2(NEt2) (Z = NEt2, diethylamido)", "note": "The dimer is bridged by 2 NEt2.", "ωB97M-V": 192.4, "PBE0-D3(BJ)": 181.8, "r²SCAN-D4": 183.6, "ωB97M(2)": 192.1}, {"member": "GaMe2(OH) (Z = OH, hydroxo)", "note": "The dimer is bridged by 2 OH.", "ωB97M-V": 176.4, "PBE0-D3(BJ)": 171.5, "r²SCAN-D4": 178.7, "ωB97M(2)": 176.8, "CCSD(T)": 180.6}, {"member": "GaMe2(OMe) (Z = OMe, methoxo)", "note": "The dimer is bridged by 2 OMe.", "ωB97M-V": 186.2, "PBE0-D3(BJ)": 178.6, "r²SCAN-D4": 185.0, "ωB97M(2)": 187.1, "CCSD(T)": 192.5}, {"member": "GaMe2(OEt) (Z = OEt, ethoxo)", "note": "The dimer is bridged by 2 OEt.", "ωB97M-V": 191.6, "PBE0-D3(BJ)": 183.9, "r²SCAN-D4": 189.6, "ωB97M(2)": 191.9, "CCSD(T)": 197.0}, {"member": "GaMe2(OiPr) (Z = OiPr, isopropoxo)", "note": "The dimer is bridged by 2 OiPr.", "ωB97M-V": 195.3, "PBE0-D3(BJ)": 186.6, "r²SCAN-D4": 191.6, "ωB97M(2)": 193.5, "CCSD(T)": 199.0}, {"member": "GaMe2(OtBu) (Z = OtBu, tert-butoxo)", "note": "The dimer is bridged by 2 OtBu.", "ωB97M-V": 204.1, "PBE0-D3(BJ)": 194.5, "r²SCAN-D4": 198.7, "ωB97M(2)": 200.7}, {"member": "GaMe2(SH) (Z = SH, sulfanyl)", "note": "The dimer is bridged by 2 SH.", "ωB97M-V": 118.2, "PBE0-D3(BJ)": 126.4, "r²SCAN-D4": 123.6, "ωB97M(2)": 121.1, "CCSD(T)": 121.2}, {"member": "GaMe2(SMe) (Z = SMe, methanethiolato)", "note": "The dimer is bridged by 2 SMe.", "ωB97M-V": 137.3, "PBE0-D3(BJ)": 145.2, "r²SCAN-D4": 140.9, "ωB97M(2)": 140.9, "CCSD(T)": 141.8}, {"member": "GaMe2(OAc) (Z = OAc, acetato)", "note": "The dimer is bridged by 2 OAc.", "ωB97M-V": 80.9, "PBE0-D3(BJ)": 76.7, "r²SCAN-D4": 78.0, "ωB97M(2)": 75.1, "CCSD(T)": 79.0}], "agreement": {"margin": 4.0, "all methods": {"on_each_member's_sign": {"agree": 20, "disagree": 0}, "on_each_pair's_order": {"agree": 166, "disagree": 3, "too_close_to_tell": 21}}, "PBE0-D3(BJ) against ωB97M-V": {"on_each_member's_sign": {"agree": 20, "disagree": 0}, "on_each_pair's_order": {"agree": 169, "disagree": 2, "too_close_to_tell": 19}, "mean_difference": -1.15, "mean_absolute_difference_as_percent_of_the_mean_size": 4.9, "mean_absolute_difference_in_changes_between_members_as_percent_of_their_mean_size": 12.7}, "r²SCAN-D4 against ωB97M-V": {"on_each_member's_sign": {"agree": 20, "disagree": 0}, "on_each_pair's_order": {"agree": 168, "disagree": 3, "too_close_to_tell": 19}, "mean_difference": 2.14, "mean_absolute_difference_as_percent_of_the_mean_size": 4.3, "mean_absolute_difference_in_changes_between_members_as_percent_of_their_mean_size": 12.1}, "ωB97M(2) against ωB97M-V": {"on_each_member's_sign": {"agree": 20, "disagree": 0}, "on_each_pair's_order": {"agree": 174, "disagree": 0, "too_close_to_tell": 16}, "mean_difference": 1.01, "mean_absolute_difference_as_percent_of_the_mean_size": 1.7, "mean_absolute_difference_in_changes_between_members_as_percent_of_their_mean_size": 4.7}, "CCSD(T) against ωB97M-V": {"on_each_member's_sign": {"agree": 18, "disagree": 0}, "on_each_pair's_order": {"agree": 142, "disagree": 0, "too_close_to_tell": 11}, "mean_difference": 4.77, "mean_absolute_difference_as_percent_of_the_mean_size": 3.9, "mean_absolute_difference_in_changes_between_members_as_percent_of_their_mean_size": 4.8}}}]}